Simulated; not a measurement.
{"formula": "Tl4HgCl4", "space_group": "I4/m", "property": "effective masses", "method": {"name": "r²SCAN+rVV10 without spin–orbit coupling or phonons, as the bare bands' conductivity masses, averaged over each edge's carriers at 300 K", "program": "The DFT code and BoltzTraP2 26.3.1", "known_error": "Without spin–orbit coupling, masses in compounds of Tl, Pb, Bi, Po or At can be far off, and in our tests on two lead chalcogenides were about four times the measured ones or more."}, "notes": ["A carrier's mass is the harmonic mean over directions.", "The distance to the next band is the least at one k-point, among the states within 0.1 eV of the edge.", "Spin–orbit coupling on its heavy atoms can change the masses markedly.", "Coordinates of k are in the reciprocal axes of the conventional cell.", "The remaining notes are on the crystal's structure and ground state.", "Without spin–orbit coupling, the gap in r²SCAN+rVV10 of a halide of Tl or Pb is typically about 10% too narrow.", "With spin–orbit coupling a gap in r²SCAN+rVV10 is usually too narrow, so it needn't be nearer the real one than the gap without."], "structure": {"cell": {"a": 9.983, "c": 6.253}, "sites": [["Tl", "8h", 0.1117, 0.3079, 0], ["Hg", "2a", 0, 0, 0], ["Cl", "8h", 0.1905, 0.5952, 0]], "relaxed_in": "r²SCAN+rVV10", "starting_structure": "a calculated one from the Alexandria database"}, "values": {"electron_mass_mₑ": 0.82, "electron_masses_by_direction_mₑ": {"in the ab plane": 1.3, "along c": 0.47}, "electron_density_of_states_mass_mₑ": 3.2, "effective_density_of_conduction_states_at_300_K_per_cm3": 1.4e+20, "conduction_bottom_at": "near k = (0.26, 0.36, 0.5)", "distance_to_the_next_conduction_band_eV": 0.0, "hole_mass_mₑ": 0.5, "hole_masses_by_direction_mₑ": {"in the ab plane": 0.52, "along c": 0.47}, "hole_density_of_states_mass_mₑ": 0.78, "effective_density_of_valence_states_at_300_K_per_cm3": 1.7e+19, "valence_top_at": "zone-boundary point k = (0.5, 0.5, 0.5)", "distance_to_the_next_valence_band_eV": 0.85}, "ground_state": {"method": "r²SCAN+rVV10", "program": "dft", "energy_above_hull_meV_per_atom": 116, "magnetic_order": "none"}, "run_times": {"this_property": ["r²SCAN+rVV10 single point with band energies, 2 runs (9 atoms, 32 k-points): 9 s (bands at 1 k-point) and 14 s (bands at 31 k-points) on 4 vCPUs (Intel Xeon).", "r²SCAN+rVV10 single point with band energies, 5 runs (9 atoms, 32 k-points): from 12 s (bands at 260 k-points) to 33 s (bands at 320 k-points) on 16 vCPUs (Intel Xeon), summing to 94 s.", "BoltzTraP2, band interpolation and Boltzmann transport (9 atoms, 3 bands, 698 irreducible k-points): 26 s on 4 vCPUs (AMD EPYC).", "Together these used 28 vCPU-minutes."]}}